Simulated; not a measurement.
{"formula": "Cu2HgSnS4", "space_group": "I-42m", "property": "lattice thermal conductivity", "of": {"temperature_K": 600}, "method": {"name": "the phonons' Boltzmann equation with three-phonon, four-phonon and isotope scattering but none by electrons, and wave-like tunnelling between branches, on forces from r²SCAN", "program": "The DFT code, phono3py 4.13 and FourPhonon 1.3, with our own scripts for the force constants", "known_error": "In our tests near 300 K, some in PBEsol, crystals that were too anharmonic for this method or had imaginary modes came out at 0.3 to 4 times the measured value."}, "notes": ["The crystal is taken as perfectly ordered, and any mixing of its elements on one kind of site, as in a solid solution, would usually lower the conductivity, and greatly if their masses differ widely.", "In r²SCAN the crystal has no gap, or one of under 0.1 eV. Heat that electrons carry, which is most of a good metal's, is left out, and so is their scattering of phonons. In our test, InAs, InSb and black phosphorus, whose calculated gaps are under 0.1 eV, came within 13% of their measured conductivities. Cu, TiC and θ-TaN came within 15% of the lattice's part in published calculations that have that scattering, but W was 4 times as high. Al was about 2 to 3.5 times as high as published even without it. TiN, HfN, TaC and NbC, which were checked for their high values, were 4 to 9 times as high as published lattice parts.", "The supercells' electrons are smeared by 0.2 eV, which weakens any anomaly that comes from the Fermi surface.", "Wavevectors q are in the reciprocal axes of the conventional cell.", "The values leave out spin–orbit coupling.", "The remaining notes are on the crystal's structure and ground state.", "r²SCAN puts Cu's and Ag's filled d levels too high, so such a compound's gap is typically 0.6 to 1.1 eV too narrow, and can close."], "caution": "Some of these results are doubtful; see the notes after them.", "values": {"conductivity_W_per_m_K": null}, "structure": {"cell": {"a": 5.587, "c": 10.931}, "sites": [["Cu", "4d", 0, 0.5, 0.25], ["Hg", "2a", 0, 0, 0], ["Sn", "2b", 0, 0, 0.5], ["S", "8i", 0.2399, 0.2399, 0.3588]], "relaxed_in": "r²SCAN", "starting_structure": "a calculated one from the Materials Project"}, "ground_state": {"method": "r²SCAN", "program": "dft", "energy_above_hull_meV_per_atom": 6, "magnetic_order": "none"}, "notes_on_the_results": {"notes": ["The conductivity isn't settled, since in displacements as large as thermal motion's at 600 K the cubic forces are 33.4% of the harmonic ones, and we trust force constants of the lattice at rest only up to 30%. Its phonons' widths are on average 7.6% of their frequencies. The fitted force constants give no imaginary phonon.", "The solution itself came to 0.81 W/(m K), as a mean over directions. That and the figures below may be far off, and count as no values. In our tests, crystals that were too anharmonic mostly came out at 0.4 to 0.9 times their measured conductivities, but CuI at 4 times. The force constants were fitted to the forces in 140 randomly displaced supercells, without the long-range forces of Born charges, which need a gap.", "By direction, the solution came to 0.88 W/(m K) in the plane of a and b, and 0.68 along c.", "The heat capacity is 1.90 MJ/(m³ K). In displacements as large as classical thermal motion's, the cubic forces are 33% of the harmonic ones. The strongest bonds set that figure, which says little of a loosely held atom. Over all the modes, most of which carry little heat, the phonons' widths are on average 7.6% of their frequencies, and would be 4.2% without four-phonon scattering. Four-phonon collisions make 47% of the scattering of those that carry the heat.", "Half of the heat is carried by phonons below 30 cm⁻¹, and nine tenths below 99, in a spectrum that reaches 350 and whose widest gap runs from 140 to 217. Half is carried by free paths of over 10.0 nm, in modes that hold 0.60% of the heat capacity. Half is carried by phonons that are faster than 1.7 km/s, and half by those that live longer than 5.8 ps. These medians follow whichever modes still carry the heat, so more scattering can raise them.", "By frequency, in steps of 20 cm⁻¹ from zero, the shares of the heat are 32, 30, 7, 13, 10, 4 and 1%, with 5% above 140. By branch, counted from the lowest at each wavevector, the first 6 carry 28, 24, 11, 4, 5 and 5%, and the other 18 together 23%.", "These are the 8 modes with the largest shares of the heat on this mesh of 1,210 wavevectors, each with its number of equivalent wavevectors, its frequency, speed and lifetime, and their joint share: branch 2 at q = (1/11, 0, 0), ×4, 14 cm⁻¹, 2.4 km/s, 58 ps, 7.1%; branch 1 at q = (1/11, 0, 0), ×4, 12 cm⁻¹, 2.2 km/s, 48 ps, 4.8%; branch 1 at q = (1/11, 0, 1/5), ×8, 13 cm⁻¹, 1.5 km/s, 53 ps, 4.7%; branch 2 at q = (1/11, 0, 1/5), ×8, 19 cm⁻¹, 2.1 km/s, 19 ps, 3.4%; branch 3 at q = (1/11, 0, 0), ×4, 22 cm⁻¹, 3.8 km/s, 11 ps, 3.3%; branch 3 at q = (0, 0, 1/5), ×2, 24 cm⁻¹, 3.6 km/s, 16 ps, 2.8%; branch 2 at q = (1/11, 1/11, 1/5), ×8, 18 cm⁻¹, 1.6 km/s, 24 ps, 2.2%; branch 1 at q = (1/11, 1/11, 0), ×4, 12 cm⁻¹, 1.5 km/s, 53 ps, 2.2%. The modes nearest Γ also stand for the longer waves that the mesh misses, so their shares, and those of the lowest frequencies, depend on the mesh. The four-phonon rates are sampled at random, so the lifetime and share of a mode that is scattered mostly that way can be far off.", "It would be 92% higher without four-phonon scattering, the same with one isotope of each element, and the same by relaxation times, which treat every collision as resisting the flow. Tunnelling between modes gives 20% of it, or 0.16 W/(m K), which is left out of the shares of the heat above. Tunnelling isn't calculated again for any figure in grains, with one isotope or without four-phonon scattering. Our own correction for the longest sound waves, which phono3py's mesh samples poorly, gives 12% of the conductivity. In grains of 100 nm, whose walls scatter every phonon, it is 0.67 W/(m K), or 83% as much.", "At 600 K its phonons are strongly damped. Heat then also shifts their frequencies, which is left out, and can change the value by a third or more.", "A separate calculation of its harmonic spectrum, by frozen waves, found no imaginary mode at its own wavevectors."]}, "run_times": {"this_property": ["Drawing of randomly displaced supercells: 1 s on 4 vCPUs (AMD EPYC).", "r²SCAN single point, 144 runs: from 10 s (24 atoms, 32 k-points) to 98 s (32 atoms, 45 k-points) on 16 vCPUs, summing to 88 min.", "phono3py and FourPhonon, phonon Boltzmann transport with three-phonon scattering and randomly sampled four-phonon processes, after a fit of force constants to given forces (8 atoms, 1,210 three-phonon q-points): 2.2 min on 16 vCPUs (Intel Xeon).", "Together these used 24 vCPU-hours."]}}